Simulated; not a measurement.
{"formula": "In2O(PO4)", "space_group": "P-1", "property": "large polarons", "method": {"name": "r²SCAN, by Fröhlich's model and Feynman's solution of it, from the band masses, the Born charges and the vibrations at Γ", "program": "dft", "known_error": "In our tests on six simple semiconductors and halides, the electrons' coupling lay within 20% of the value that follows from measurements in five (listed by Devreese, arXiv:cond-mat/0004497) and was half of it in CuCl (whose measured phonon we took from memory), and holes, edges of d or f bands and compounds of Pb, Bi or Po weren't tested."}, "notes": ["Spin–orbit coupling is left out. Where an edge is made of the levels of In, other than s levels, it can change that carrier's mass severalfold, and the other values change with the mass.", "Masses are in electron masses, at the polar phonons' energy from each band edge, and α is the Fröhlich coupling. The model leaves out short-range forces, which can trap a carrier whatever its α.", "Here k is in the reciprocal vectors of the cell that is given.", "The remaining notes are on the crystal's structure and ground state.", "The gap in r²SCAN is typically 20 to 30% too narrow, by our tests."], "structure": {"cell": {"a": 5.259, "b": 6.368, "c": 6.832, "alpha": 107.64, "beta": 109.26, "gamma": 95.76}, "sites": [["In", "2i", 0.0693, 0.2878, 0.0127], ["In", "2i", 0.3332, 0.8689, 0.7297], ["P", "2i", 0.334, 0.3195, 0.6042], ["O", "2i", 0.1014, 0.3064, 0.3896], ["O", "2i", 0.2085, 0.1752, 0.7112], ["O", "2i", 0.2559, 0.9865, 0.0359], ["O", "2i", 0.4216, 0.7674, 0.4375], ["O", "2i", 0.4434, 0.5639, 0.7749]], "relaxed_in": "r²SCAN", "starting_structure": "a measured one from the Crystallography Open Database"}, "values": {"electron_frohlich_coupling": 2.57, "electron_polaron_binding_meV": 143, "electron_polaron_mass_m_e": 1.2, "hole_frohlich_coupling": 5.04, "hole_polaron_binding_meV": 292, "hole_polaron_mass_m_e": 15, "mean_longitudinal_polar_phonon_meV": 54}, "ground_state": {"method": "r²SCAN", "program": "dft", "energy_above_hull_meV_per_atom": 0, "magnetic_order": "none"}, "notes_on_the_results": {"notes": ["ε∞ is 3.96 and ε₀ is 12.2, and 1/ε∞ − 1/ε₀, as a mean over directions, is 0.171. The longitudinal polar modes that screen most lie between 23 and 137 meV. One mean stands for them only roughly.", "Electrons, at the zone-boundary point k = (0, 0.5, 0): the conductivity mass is 0.66, and α uses ⟨√m⟩² = 0.78. Summed over the polar modes, α is 2.57, and with a mean phonon of 54 meV the length √(ħ/2mω) is 9.6 Å. The polaron is bound by 143 meV, and its mass is 1.2. With the band's anisotropy, the coupling adds to the polaron's mass, to first order, as α = 3.10 would in a round band. By direction and band, the masses run from about 0.35 to 3.3 or more, so one mass stands for them only roughly.", "Holes, at a point near k = (0.46, 0.37, −0.33): the conductivity mass is 3.5, and α uses ⟨√m⟩² = 3.1. Summed over the polar modes, α is 5.04, and with a mean phonon of 54 meV the length √(ħ/2mω) is 4.8 Å. The polaron is bound by 292 meV, and its mass is 15. So heavy a carrier, with so short a length, may really be a small polaron, which this model doesn't describe. At 0.44 Å⁻¹ from this edge the band is still within 0.04 eV of it, where even the heaviest fitted mass would put it 0.14 eV away. So the band is flatter along that way than the model takes it to be, or has another valley there, and these carriers' values are rough.", "Each band within 0.12 eV of an edge is calculated out to 0.4 Å⁻¹ from it, and interpolated smoothly between the calculated directions. The conductivity mass is from the carriers' mean squared speed in those bands, by Boltzmann's weights. Their kT is set to two fifths of the phonons' energy, so that a parabolic band's current would be carried at that energy.", "For the coupling and the range of masses, a band is taken as a parabola in each direction, which understates α and the polaron's mass where it flattens further out. Where it doesn't reach the phonons' energy, the parabola is fitted where it comes nearest to that, and is rough. In the coupling, a split-off band counts by its Boltzmann factor at 300 K, or is left out if it's over 0.04 eV away and flat in some direction. A polaron's mass is the conductivity mass times the factor that Feynman's whole solution gives for the ellipsoid that best fits its band."]}, "run_times": {"this_property": ["r²SCAN DFPT Γ-point phonons, permittivity and Born charges with their ground state (16 atoms, 80 k-points, 80-point k-mesh for the density and further k-points of its own for the field's response): 50 s on 16 vCPUs (AMD EPYC).", "r²SCAN single point with band energies, 2 runs (16 atoms, 48 k-points): 11 s (bands at 189 k-points) and 17 s (bands at 393 k-points) on 16 vCPUs (AMD EPYC).", "r²SCAN single point with band energies (16 atoms, 48 k-points, bands at 1 k-point): 9 s on 4 vCPUs (AMD EPYC).", "Together these used 21 vCPU-minutes."]}}